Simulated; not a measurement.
{"material": "amorphous SiO₂/largely crystalline HfO₂ with an oxide layer of 50% P and 50% Yb, at 3.6×10¹⁴ cations/cm²", "family": "thinner and thicker dipole layers between amorphous silica and largely crystalline hafnia", "design": {"dopant": "P", "codopant": "Yb", "share": 50, "cations": 4}, "added_cations_1e14_per_cm2": {"P": 1.81, "Yb": 1.81}, "method": "Learned potentials made this structure. NEP89 quenched the two films, and PET-MAD relaxed them, and then, with every mass set to 25 u, melted the middle of the stack at 5000 K, held it at 3200 K for 4.5 ps, cooled it to 1400 K in 9 ps and then to 100 K, and relaxed it. r²SCAN in VASP at 420 eV (PAW, Γ point, dipole correction) then relaxed it for up to 12 steps, towards 0.12 eV/Å. Atoms tagged 0 stayed where the potentials put them, and those tagged 2 moved as one body. A threshold shift is the vacuum step of a blank, which is the same stack with a layer of HfO₂, less this stack's. The learned potential is poor for open 4f shells, so it melted Lu in place of Yb, and only the DFT relaxation tells the two apart. There Yb is trivalent, with its 4f electrons held in the core, so their levels are left out of the gap. In trials with P alone, at eight cations a cell, no chain of bonds joined the silica to the hafnia in 3 of 16 cells. The shift of such a cell is that of two separate faces with the oxide between them, and not of a bonded gate stack. Our DFT code has no PAW file of Eu, Gd or Yb with 4f in the core, so VASP calculated these cells. The undoped ones are our DFT code's. The blank's layer has as many cations as this one. What HSE06 adds to the blank is taken from a blank with eight. No cell was tested for whether bonds still join the silica to the hafnia.", "check_against_measurements": "At this dose the method failed its check. With La, Al and Y, mean shifts from the blank were 0.165 V off, where predicting no shift gives 0.166, though the three came out in the measured order. From the stack with no layer, which wasn't the check's zero, they were 0.05 V off. The measured values were interpolated or scaled from other doses, and the other elements and quantities are unchecked at this one. No measured shift was compared for P. No measured shift was compared for Yb.", "limits": "There is no silicon channel, gate metal or fixed charge, and the layer was put at the interface by hand. The potentials have no explicit long-range electrostatics. PET-MAD's energies favour large dipoles more than r²SCAN's do, so it probably exaggerates differences between layers. The slab's free faces can set its gap. The melt's height is fixed by an assumed volume for each oxide, which the added thickness mostly repeats.", "note": "This is one small glass. Its step scatters from glass to glass by 0.6 to 1.2 V, depending on the layer, so only the mean of many is a prediction. A state's shares are of its weight inside VASP's PAW spheres, and another division would give other shares.", "zero_of_the_shifts": "The blank only adds HfO₂ to HfO₂, which should shift nothing, yet its vacuum step lies 0.21 ± 0.05 V from that of the stack with no layer, for an unknown cause. So the zero of these shifts is unsure by about that much, and those from the blank were mostly more negative than the measured ones. This layer's mean shift is negative from the blank and positive from the stack with no layer, so the calculation doesn't show which way it moves a threshold.", "threshold_shift_of_all_cells_V": {"mean": -0.205, "standard_error": 0.078, "cells": 126, "mean_from_the_stack_with_no_layer": 0.014}, "r2SCAN": {"vacuum_step_hafnia_less_silica_eV": 0.827, "slab_gap_eV": 4.512, "highest_filled_state_shares": {"Si": 0.0, "O": 0.93, "Hf": 0.07, "Yb": 0.0, "P": 0.0}, "lowest_empty_state_shares": {"Si": 0.32, "O": 0.46, "Hf": 0.12, "Yb": 0.1, "P": 0.0}, "threshold_shift_V": -1.326, "largest_force_left_eV_per_angstrom": 0.107, "dopants": {"P": {"effective_coordination_number": 3.96, "oxygen_bond_angstrom": 1.534, "share_of_its_oxygens_on_Si": 0.38, "share_of_its_oxygens_on_Hf": 0.62}, "Yb": {"effective_coordination_number": 5.63, "oxygen_bond_angstrom": 2.238, "share_of_its_oxygens_on_Si": 0.92, "share_of_its_oxygens_on_Hf": 0.5}}, "Si_O_Si_bridges": 41, "oxygens_on_one_Si": 15, "O_O_bonds": 0}, "structure_from_the_learned_potentials": {"cell_angstrom": [10.5, 10.5, 29.0], "elements": "Si O O Si Si Si Si O O Si Si O Si O O O O O O Si O O Si O O O O Si O Si O Si O O O O O O Si O O O Si O Si O Si Si O Si O Si Si O O Si O O O O O O O Si O Si O O O O O O O O O O Hf O O O O O O Hf Hf O Hf Hf Hf Hf O Hf O O Hf Hf Hf O O O O O O Hf Hf O O O O O O O Hf O O Hf O O O O O Hf O Hf O O O O O O O Hf O Hf O Hf Hf O O O Hf O Hf Hf O Yb Yb O O O P O O O P O", "tags": "111001111100101010001101100110101000101010111000011100101001101101110101111211211211111112111211211121221121112122111221211122121221121121112211111111111111", "positions_angstrom": [[0.154, 2.501, 15.685], [3.724, 3.862, 10.78], [4.428, 6.352, 11.238], [3.596, 3.694, 6.63], [5.059, 10.08, 8.45], [7.082, 6.475, 13.82], [9.14, 4.264, 11.816], [5.301, 0.073, 14.488], [0.689, 6.269, 16.334], [10.093, 10.388, 11.387], [6.963, 6.134, 8.217], [6.933, 4.547, 8.508], [9.323, 8.573, 13.721], [4.485, 0.013, 5.239], [3.128, 4.516, 13.055], [4.47, 0.942, 7.753], [9.579, 5.675, 12.349], [0.477, 1.61, 7.897], [4.698, 9.013, 7.302], [1.615, 8.083, 7.088], [3.565, 3.988, 16.547], [10.278, 5.845, 9.367], [4.222, 6.594, 6.583], [0.148, 3.721, 11.195], [8.119, 3.844, 10.634], [10.227, 4.294, 7.239], [6.672, 10.283, 8.616], [4.847, 9.778, 11.51], [5.573, 0.659, 12.115], [5.058, 1.201, 6.236], [7.9, 5.498, 14.741], [3.952, 9.093, 5.838], [10.054, 10.432, 9.766], [4.401, 7.62, 5.302], [2.312, 8.982, 5.879], [0.42, 6.954, 7.016], [9.135, 1.076, 11.938], [8.428, 6.353, 7.514], [4.22, 2.894, 9.536], [5.656, 6.439, 7.325], [9.72, 9.045, 12.178], [4.059, 3.789, 8.177], [2.257, 10.463, 13.078], [3.197, 1.705, 9.887], [7.228, 3.274, 9.421], [4.502, 2.638, 5.786], [7.608, 0.792, 7.717], [0.862, 3.185, 7.714], [8.03, 2.126, 8.589], [5.957, 6.938, 11.162], [9.072, 9.812, 14.715], [0.787, 4.9, 10.19], [9.959, 5.845, 7.755], [2.048, 3.235, 6.614], [0.007, 7.581, 14.278], [10.395, 0.1, 8.15], [6.666, 6.866, 9.68], [1.39, 3.783, 9.14], [3.802, 5.15, 5.981], [4.498, 9.816, 9.921], [3.452, 9.674, 12.308], [8.996, 0.065, 7.288], [9.783, 3.833, 16.183], [3.374, 5.21, 11.621], [0.916, 9.347, 7.889], [8.805, 1.8, 13.354], [5.798, 2.625, 9.828], [5.814, 8.492, 11.657], [6.688, 1.162, 6.401], [1.937, 5.692, 10.973], [2.917, 7.122, 7.497], [6.762, 6.061, 12.255], [7.294, 1.364, 13.808], [1.658, 3.391, 18.85], [6.673, 8.219, 19.72], [6.785, 0.263, 23.761], [8.286, 4.175, 17.548], [1.746, 9.626, 14.304], [8.715, 6.039, 22.121], [10.494, 8.812, 16.748], [1.149, 0.312, 11.824], [9.979, 3.999, 21.379], [4.064, 2.724, 19.387], [9.012, 10.269, 16.67], [2.188, 5.338, 17.542], [6.295, 4.77, 18.567], [2.984, 3.24, 14.687], [5.385, 6.587, 19.031], [0.046, 2.422, 20.159], [5.313, 5.839, 22.63], [9.233, 7.456, 19.963], [5.636, 2.288, 20.778], [3.718, 7.723, 20.242], [3.626, 9.43, 22.589], [6.735, 10.114, 18.941], [10.409, 5.924, 20.862], [7.652, 7.617, 21.414], [4.058, 8.437, 15.451], [0.554, 5.729, 18.857], [1.059, 3.719, 14.536], [6.697, 4.84, 23.604], [2.542, 7.375, 17.494], [0.417, 7.54, 21.884], [5.545, 9.882, 22.57], [2.85, 8.895, 18.779], [6.911, 3.148, 16.568], [7.459, 2.706, 21.671], [6.181, 6.109, 20.861], [4.325, 1.498, 16.93], [3.65, 5.393, 18.97], [2.037, 2.502, 21.505], [4.996, 9.054, 18.124], [2.789, 0.574, 21.333], [6.111, 7.91, 22.741], [1.73, 2.126, 16.184], [10.058, 7.246, 18.025], [2.629, 1.549, 13.346], [6.431, 0.295, 20.953], [4.671, 4.126, 21.607], [6.905, 10.294, 16.873], [3.559, 6.57, 23.132], [2.935, 4.066, 20.555], [8.518, 6.168, 17.547], [2.511, 1.565, 18.067], [8.594, 9.296, 22.032], [9.938, 0.831, 21.476], [2.676, 10.059, 17.084], [8.95, 2.426, 23.71], [8.754, 9.906, 18.778], [1.886, 5.665, 21.098], [4.506, 1.316, 22.157], [1.61, 8.115, 15.68], [3.14, 6.269, 15.263], [8.227, 0.955, 22.591], [0.938, 8.524, 19.269], [10.248, 9.365, 20.704], [8.352, 4.082, 22.805], [8.71, 3.388, 13.091], [1.116, 0.838, 19.387], [6.296, 1.727, 18.921], [2.509, 7.698, 21.888], [1.504, 9.629, 21.637], [5.319, 3.212, 17.64], [4.8, 10.132, 16.429], [9.929, 1.423, 16.791], [10.018, 5.404, 14.548], [2.029, 2.403, 11.425], [5.17, 6.594, 16.852], [9.139, 3.11, 18.984], [7.858, 7.883, 13.683], [5.757, 1.214, 13.605], [3.561, 0.194, 19.589], [5.509, 6.693, 14.384], [5.027, 2.502, 13.893], [4.499, 6.948, 15.536], [10.043, 1.696, 14.351]]}, "structure_after_r2SCAN": {"cell_angstrom": [10.5, 10.5, 29.0], "elements": "Si O O Si Si Si Si O O Si Si O Si O O O O O O Si O O Si O O O O Si O Si O Si O O O O O O Si O O O Si O Si O Si Si O Si O Si Si O O Si O O O O O O O Si O Si O O O O O O O O O O Hf O O O O O O Hf Hf O Hf Hf Hf Hf O Hf O O Hf Hf Hf O O O O O O Hf Hf O O O O O O O Hf O O Hf O O O O O Hf O Hf O O O O O O O Hf O Hf O Hf Hf O O O Hf O Hf Hf O Yb Yb O O O P O O O P O", "tags": "111001111100101010001101100110101000101010111000011100101001101101110101111211211211111112111211211121221121112122111221211122121221121121112211111111111111", "positions_angstrom": [[0.183, 2.457, 15.56], [3.8, 3.921, 10.703], [4.42, 6.392, 11.264], [3.596, 3.694, 6.63], [5.059, 10.08, 8.45], [7.117, 6.436, 13.743], [9.13, 4.253, 11.784], [5.299, 0.045, 14.354], [0.727, 6.226, 16.197], [10.095, 10.399, 11.341], [6.963, 6.134, 8.217], [6.933, 4.547, 8.508], [9.343, 8.545, 13.617], [4.485, 0.013, 5.239], [3.078, 4.38, 12.937], [4.47, 0.942, 7.753], [9.604, 5.666, 12.28], [0.477, 1.61, 7.897], [4.698, 9.013, 7.302], [1.615, 8.083, 7.088], [3.588, 3.907, 16.455], [10.274, 5.846, 9.36], [4.222, 6.594, 6.583], [0.131, 3.7, 11.167], [8.1, 3.833, 10.62], [10.227, 4.294, 7.239], [6.672, 10.283, 8.616], [4.847, 9.768, 11.475], [5.573, 0.671, 12.017], [5.058, 1.201, 6.236], [7.946, 5.464, 14.659], [3.952, 9.093, 5.838], [10.039, 10.424, 9.732], [4.401, 7.62, 5.302], [2.312, 8.982, 5.879], [0.42, 6.954, 7.016], [9.103, 1.074, 11.851], [8.428, 6.353, 7.514], [4.228, 2.883, 9.525], [5.656, 6.439, 7.325], [9.732, 9.028, 12.079], [4.059, 3.789, 8.177], [2.242, 10.44, 12.999], [3.195, 1.725, 9.934], [7.22, 3.265, 9.41], [4.502, 2.638, 5.786], [7.608, 0.792, 7.717], [0.862, 3.185, 7.714], [8.03, 2.126, 8.589], [5.962, 6.948, 11.142], [9.083, 9.806, 14.584], [0.773, 4.898, 10.189], [9.959, 5.845, 7.755], [2.048, 3.235, 6.614], [0.022, 7.55, 14.165], [10.395, 0.1, 8.15], [6.65, 6.886, 9.653], [1.39, 3.783, 9.14], [3.802, 5.15, 5.981], [4.477, 9.782, 9.893], [3.443, 9.651, 12.245], [8.996, 0.065, 7.288], [9.805, 3.781, 16.062], [3.389, 5.209, 11.583], [0.916, 9.347, 7.889], [8.802, 1.783, 13.278], [5.802, 2.582, 9.785], [5.839, 8.501, 11.627], [6.688, 1.162, 6.401], [1.947, 5.681, 10.941], [2.917, 7.122, 7.497], [6.799, 6.03, 12.172], [7.287, 1.355, 13.711], [1.677, 3.352, 18.665], [6.686, 8.12, 19.522], [6.798, 0.168, 23.553], [8.28, 4.13, 17.385], [1.718, 9.578, 14.197], [8.728, 5.944, 21.912], [10.486, 8.756, 16.589], [1.139, 0.348, 11.775], [9.992, 3.904, 21.171], [4.07, 2.637, 19.195], [9.022, 10.213, 16.537], [2.184, 5.264, 17.434], [6.312, 4.672, 18.375], [3.015, 3.164, 14.643], [5.38, 6.508, 18.854], [0.054, 2.336, 19.977], [5.326, 5.744, 22.422], [9.248, 7.369, 19.785], [5.646, 2.198, 20.594], [3.724, 7.646, 20.041], [3.638, 9.335, 22.38], [6.734, 10.009, 18.762], [10.42, 5.828, 20.68], [7.664, 7.522, 21.206], [4.061, 8.357, 15.299], [0.562, 5.681, 18.69], [1.096, 3.678, 14.443], [6.71, 4.745, 23.396], [2.563, 7.303, 17.336], [0.43, 7.445, 21.676], [5.558, 9.786, 22.362], [2.851, 8.829, 18.594], [6.956, 3.047, 16.396], [7.472, 2.61, 21.463], [6.186, 6.018, 20.654], [4.333, 1.419, 16.725], [3.665, 5.32, 18.819], [2.05, 2.407, 21.297], [4.99, 8.968, 17.951], [2.802, 0.479, 21.125], [6.124, 7.814, 22.532], [1.755, 2.059, 16.046], [10.066, 7.192, 17.863], [2.655, 1.5, 13.31], [6.443, 0.2, 20.745], [4.684, 4.031, 21.399], [6.907, 10.19, 16.705], [3.572, 6.475, 22.924], [2.949, 3.973, 20.378], [8.537, 6.117, 17.381], [2.562, 1.525, 17.909], [8.607, 9.201, 21.824], [9.951, 0.736, 21.268], [2.69, 9.967, 16.904], [8.963, 2.331, 23.502], [8.75, 9.818, 18.61], [1.899, 5.57, 20.89], [4.518, 1.221, 21.949], [1.621, 8.083, 15.565], [3.176, 6.166, 15.082], [8.24, 0.86, 22.383], [0.933, 8.469, 19.068], [10.258, 9.253, 20.542], [8.364, 3.987, 22.597], [8.707, 3.381, 13.057], [1.183, 0.801, 19.202], [6.3, 1.632, 18.737], [2.522, 7.603, 21.68], [1.517, 9.534, 21.428], [5.373, 3.094, 17.473], [4.812, 10.04, 16.265], [9.949, 1.356, 16.632], [10.069, 5.373, 14.483], [2.066, 2.494, 11.481], [5.167, 6.519, 16.704], [9.158, 3.061, 18.795], [7.879, 7.85, 13.589], [5.763, 1.202, 13.507], [3.591, 0.104, 19.394], [5.542, 6.647, 14.264], [5.035, 2.486, 13.798], [4.503, 6.869, 15.389], [10.092, 1.671, 14.204]]}, "run_times": ["melt and quench of 2 cells with the learned potential PET-MAD, 64 runs (156 atoms): 1,892 to 5,159 s each on 4 vCPUs (AMD EPYC, Intel Xeon).", "r²SCAN relaxation in VASP, 128 runs (156 atoms): 728 to 9,802 s each on 16 vCPUs (AMD EPYC, Intel Xeon).", "HSE06 single point in VASP, 4 runs (156 atoms): 1,035 to 1,265 s each on 16 vCPUs (AMD EPYC, Intel Xeon)."]}